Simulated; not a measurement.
{"material": "amorphous Hf₀.₉Al₀.₁O₁.₉₅ on monolayer WSe₂", "family": "amorphous insulators on monolayer channels", "design": {"channel": "WSe2", "host": "Hf", "guest": "Al", "share": 0.1, "nitrogen": 0}, "what": "one periodic stack of amorphous Hf₀.₉Al₀.₁O₁.₉₅ and monolayer WSe₂, with two interfaces", "formula": "Al4Hf36W12H8O82Se24", "method": "A stack is periodic, with one perfect trigonal prismatic sheet of 12 formula units between the two faces of a film of the insulator. The film was melted and quenched alone by the learned potential PET-MAD, with every mass set to 25 u, and four hydrogens on each face, which extra anions balance (two H₂O in an oxide). Restraints kept it within 21 Å, the anions apart, and each hydrogen on an anion near its face. That potential, with D3's dispersion, laid the sheet on the film and set the stack's height. Then r²SCAN+rVV10 relaxed its atoms for up to about eight steps at Γ, and r²SCAN at one other k-point lined up the sheet and the film's middle by the potentials at their atoms. The insulator's edges are medians over 6 cells of the glass alone, which PET-MAD quenched and r²SCAN relaxed. They are from PBE0 with 1/ε∞ of exact exchange, in one snapshot of PET-MAD's zero-point and 300 K vibrations. The sheet is cut from the 2H crystal, as r²SCAN+rVV10 relaxes that. Its edges are the free sheet's in HSE06, each moved as spin–orbit coupling moves r²SCAN's. The code is our DFT code, but for the crystal, the spin–orbit shifts and the glass's ε∞, which are VASP's.", "check_against_measurements": {"summary": "This method failed its check, against 20 barriers for holes by photoemission on MoS₂ and WS₂ of one or more layers. A change of insulator was 1.31 eV off (root mean square), where 0.5 was allowed and predicting no change gives 1.28. The values were 1.0 eV off, and the worst, one each of TiO₂ and ZnO, 2.5 eV. Three changes of channel on silica were 0.95 eV off, against 0.57. Six conduction edges by internal photoemission were from 0.4 eV too low to 1.4 eV too high. These figures are from before hydrogen was tethered to the anions in the melt. The channel's gap, which the barrier for electrons subtracts, is unchecked, as are the density, the permittivity and the bonds.", "properties": {}}, "caveats": ["The barriers rest on the dipoles of the film's faces, which the potential and the assumed amount of hydrogen set, and the standard errors leave that out. The potential feels no long-range field, and nothing keeps a film unpolarised. So a stack's barriers are for the film's middle, between faces whose own can differ by 2 eV. An insulator that is grown on a sheet may meet it quite differently, and its screening of the sheet's gap isn't included.", "A stack has a gap if r²SCAN gives it over 0.3 eV at its one k-point. The others are averaged in, and the mean is unsound if they are the majority.", "By our own rule, a cell is partly crystallised if its cations' strongest Bragg peak is over half a perfect crystal's. Glassy ones have 0.15 to 0.4 of it, and some lie between.", "The hybrid's gaps of these glasses can miss those of real films by about 2 eV either way. Silica's is 9.9 eV against a measured 8.9 (Afanas'ev and Stesmans, 2000).", "The quick quench leaves defects in some films, such as molecules of water, or silicon with under four anions."], "this_stack": {"electron_barrier_ev": 1.499, "hole_barrier_ev": 2.805, "r2scan_gap_at_one_k_point_ev": 2.3}, "mean_of_all_stacks": {"electron_barrier_ev": 1.352, "hole_barrier_ev": 2.952, "percent_with_a_gap": 100.0}, "partly_crystallised": false, "strongest_bragg_peak_of_the_cations": 0.233, "closest_pair_across_without_hydrogen": {"atoms": "Se–O", "angstrom": 3.05}, "hydrogens_on_no_anion": 0, "oxygens_with_two_or_more_hydrogens": 0, "quench_ps": 13.8, "structure_from_learned_potential": {"lattice_angstrom": [[11.424, 0.0, 0.0], [-5.712, 9.894, 0.0], [0.0, 0.0, 24.016]], "sites_fractional": [["W", 0.1724, 0.6707, 0.0581], ["Se", 0.8381, 0.3371, 0.9894], ["Se", 0.8379, 0.3372, 0.1275], ["W", 0.3384, 0.0042, 0.0591], ["Se", 0.0044, 0.6715, 0.9894], ["Se", 0.0058, 0.6715, 0.1265], ["W", 0.1718, 0.1709, 0.0591], ["Se", 0.8391, 0.8393, 0.9911], ["Se", 0.8385, 0.8378, 0.1279], ["W", 0.3377, 0.5036, 0.0586], ["Se", 0.0051, 0.1704, 0.9896], ["Se", 0.0051, 0.1716, 0.1285], ["W", 0.5044, 0.8371, 0.0585], ["Se", 0.1715, 0.5033, 0.9891], ["Se", 0.1714, 0.5043, 0.1278], ["W", 0.5038, 0.3366, 0.0593], ["Se", 0.1734, 0.0052, 0.9899], ["Se", 0.1721, 0.0046, 0.1287], ["W", 0.6705, 0.67, 0.059], ["Se", 0.3383, 0.3368, 0.9893], ["Se", 0.3378, 0.3378, 0.1284], ["W", 0.8382, 0.0056, 0.0594], ["Se", 0.505, 0.6703, 0.9892], ["Se", 0.5038, 0.6705, 0.1277], ["W", 0.6709, 0.17, 0.0587], ["Se", 0.3387, 0.8382, 0.9892], ["Se", 0.338, 0.8367, 0.1279], ["W", 0.8375, 0.5036, 0.0585], ["Se", 0.5046, 0.1707, 0.9896], ["Se", 0.505, 0.1704, 0.1284], ["W", 0.0068, 0.8396, 0.0589], ["Se", 0.6701, 0.5023, 0.9903], ["Se", 0.6718, 0.5039, 0.1281], ["W", 0.0052, 0.3372, 0.0587], ["Se", 0.6717, 0.004, 0.9894], ["Se", 0.6702, 0.0036, 0.128], ["O", 0.6785, 0.3397, 0.6665], ["O", 0.1534, 0.8888, 0.6142], ["O", 0.5682, 0.088, 0.6811], ["O", 0.1936, 0.7065, 0.5571], ["O", 0.092, 0.8041, 0.4642], ["O", 0.6019, 0.9499, 0.349], ["O", 0.6183, 0.1903, 0.3904], ["Hf", 0.7729, 0.8904, 0.5236], ["O", 0.8236, 0.5427, 0.367], ["Hf", 0.3863, 0.6068, 0.682], ["Hf", 0.5614, 0.1989, 0.6079], ["O", 0.3865, 0.1966, 0.6356], ["Hf", 0.3916, 0.8082, 0.5379], ["Al", 0.8506, 0.9496, 0.3838], ["Hf", 0.4703, 0.5731, 0.5477], ["O", 0.3681, 0.0441, 0.8328], ["O", 0.019, 0.1346, 0.8297], ["Hf", 0.5455, 0.857, 0.4227], ["Hf", 0.9021, 0.0269, 0.7562], ["O", 0.1705, 0.0467, 0.5183], ["O", 0.3252, 0.4804, 0.6105], ["O", 0.5572, 0.4699, 0.3534], ["Hf", 0.3211, 0.2275, 0.5601], ["Hf", 0.2764, 0.2462, 0.6906], ["O", 0.7133, 0.9948, 0.7192], ["O", 0.2724, 0.366, 0.823], ["Hf", 0.162, 0.0704, 0.438], ["O", 0.0691, 0.7276, 0.3628], ["O", 0.2602, 0.4159, 0.7158], ["Hf", 0.1866, 0.966, 0.7983], ["O", 0.7738, 0.7743, 0.3653], ["Hf", 0.4739, 0.0388, 0.7716], ["Hf", 0.7058, 0.5229, 0.5321], ["O", 0.8302, 0.5767, 0.7908], ["O", 0.0039, 0.9479, 0.3914], ["Al", 0.2056, 0.8152, 0.4101], ["O", 0.4593, 0.7302, 0.5996], ["O", 0.8761, 0.3422, 0.3593], ["Al", 0.4213, 0.4563, 0.7864], ["O", 0.9766, 0.4433, 0.6031], ["O", 0.2927, 0.992, 0.4087], ["O", 0.8314, 0.2799, 0.4703], ["O", 0.3548, 0.2191, 0.4282], ["O", 0.0964, 0.2077, 0.4423], ["O", 0.4687, 0.9535, 0.474], ["O", 0.9298, 0.9047, 0.5808], ["O", 0.2605, 0.1295, 0.7502], ["Hf", 0.718, 0.1404, 0.3327], ["O", 0.038, 0.6708, 0.6871], ["O", 0.0508, 0.9247, 0.8729], ["O", 0.5014, 0.6848, 0.3863], ["O", 0.9976, 0.9173, 0.7692], ["O", 0.1096, 0.4528, 0.4199], ["O", 0.6759, 0.681, 0.5693], ["Hf", 0.5826, 0.9282, 0.6441], ["O", 0.5198, 0.4162, 0.5705], ["O", 0.3171, 0.7504, 0.4067], ["Hf", 0.0145, 0.5939, 0.7648], ["O", 0.6319, 0.239, 0.7698], ["O", 0.8742, 0.4262, 0.7215], ["O", 0.0737, 0.3646, 0.5261], ["Al", 0.2093, 0.4106, 0.4742], ["O", 0.8699, 0.8033, 0.4848], ["O", 0.8797, 0.1127, 0.3575], ["O", 0.8929, 0.1001, 0.541], ["Hf", 0.9636, 0.263, 0.4205], ["O", 0.7604, 0.8448, 0.7998], ["O", 0.3293, 0.374, 0.5076], ["Hf", 0.8647, 0.5108, 0.6427], ["O", 0.3097, 0.439, 0.4086], ["O", 0.4016, 0.5872, 0.2959], ["Hf", 0.8911, 0.7656, 0.8245], ["O", 0.0736, 0.7562, 0.8137], ["Hf", 0.1725, 0.525, 0.5812], ["O", 0.8938, 0.2115, 0.7689], ["Hf", 0.9603, 0.0821, 0.6237], ["O", 0.6699, 0.6799, 0.2481], ["O", 0.4704, 0.3921, 0.7252], ["O", 0.4491, 0.62, 0.7701], ["O", 0.4104, 0.9227, 0.6051], ["O", 0.7309, 0.916, 0.606], ["O", 0.7375, 0.3703, 0.5669], ["O", 0.5597, 0.7918, 0.504], ["O", 0.7038, 0.1785, 0.2561], ["O", 0.7509, 0.6697, 0.8841], ["O", 0.8949, 0.9328, 0.6815], ["O", 0.9058, 0.5326, 0.2486], ["Hf", 0.9104, 0.7259, 0.4144], ["O", 0.4405, 0.8109, 0.7041], ["Hf", 0.7696, 0.2179, 0.7135], ["Hf", 0.6622, 0.4285, 0.7454], ["O", 0.7559, 0.591, 0.6848], ["O", 0.7548, 0.9535, 0.4415], ["Hf", 0.2862, 0.5788, 0.3673], ["O", 0.2812, 0.9101, 0.7348], ["O", 0.2226, 0.619, 0.6597], ["O", 0.1495, 0.5464, 0.3104], ["O", 0.0661, 0.1752, 0.7124], ["O", 0.6614, 0.1085, 0.5773], ["O", 0.1634, 0.19, 0.6123], ["O", 0.8745, 0.2002, 0.6427], ["O", 0.5372, 0.931, 0.8094], ["Hf", 0.7717, 0.7559, 0.6442], ["Hf", 0.2384, 0.8116, 0.661], ["Hf", 0.4674, 0.1277, 0.4505], ["O", 0.5876, 0.5692, 0.4782], ["O", 0.5715, 0.4694, 0.8165], ["Hf", 0.0433, 0.8322, 0.5473], ["Hf", 0.6017, 0.6441, 0.3232], ["O", 0.4446, 0.1534, 0.533], ["O", 0.883, 0.6494, 0.5826], ["Hf", 0.1154, 0.3314, 0.7783], ["Hf", 0.9791, 0.5428, 0.3215], ["Hf", 0.4702, 0.4221, 0.4267], ["O", 0.6053, 0.7273, 0.6844], ["Hf", 0.8584, 0.2596, 0.5582], ["O", 0.5983, 0.3483, 0.4621], ["O", 0.3093, 0.5866, 0.5099], ["Hf", 0.5856, 0.8166, 0.7665], ["O", 0.8464, 0.5588, 0.47], ["Hf", 0.7667, 0.3895, 0.4222], ["O", 0.1038, 0.4963, 0.7898], ["H", 0.9408, 0.5671, 0.212], ["H", 0.3628, 0.5615, 0.2594], ["H", 0.7224, 0.7266, 0.2159], ["H", 0.7389, 0.2453, 0.227], ["H", 0.9619, 0.1473, 0.8557], ["H", 0.7058, 0.7093, 0.9035], ["H", 0.6274, 0.529, 0.8468], ["H", 0.0398, 0.0039, 0.8739]]}, "structure_after_r2scan": {"lattice_angstrom": [[11.424, 0.0, 0.0], [-5.712, 9.894, 0.0], [0.0, 0.0, 24.016]], "sites_fractional": [["W", 0.2158, 0.6812, 0.0576], ["Se", 0.8811, 0.3476, 0.9886], ["Se", 0.8814, 0.3475, 0.1277], ["W", 0.3807, 0.014, 0.0581], ["Se", 0.048, 0.6819, 0.9884], ["Se", 0.0496, 0.6821, 0.1267], ["W", 0.2151, 0.1811, 0.0581], ["Se", 0.8814, 0.8487, 0.9899], ["Se", 0.8816, 0.8477, 0.1281], ["W", 0.3808, 0.514, 0.0579], ["Se", 0.0476, 0.1806, 0.9888], ["Se", 0.0485, 0.1817, 0.1278], ["W", 0.5478, 0.8485, 0.058], ["Se", 0.2145, 0.514, 0.988], ["Se", 0.2151, 0.5148, 0.1276], ["W", 0.5476, 0.3477, 0.0584], ["Se", 0.2151, 0.0147, 0.9883], ["Se", 0.215, 0.015, 0.1279], ["W", 0.7146, 0.6804, 0.0586], ["Se", 0.3815, 0.3475, 0.9883], ["Se", 0.3809, 0.3482, 0.1278], ["W", 0.8808, 0.0147, 0.0588], ["Se", 0.5479, 0.6814, 0.989], ["Se", 0.5471, 0.6812, 0.1274], ["W", 0.7144, 0.1807, 0.0582], ["Se", 0.3816, 0.8484, 0.988], ["Se", 0.3814, 0.8477, 0.1276], ["W", 0.881, 0.5141, 0.0582], ["Se", 0.5476, 0.1811, 0.9886], ["Se", 0.5474, 0.1807, 0.1275], ["W", 0.0488, 0.8492, 0.0582], ["Se", 0.7141, 0.5132, 0.9891], ["Se", 0.7147, 0.5139, 0.128], ["W", 0.0484, 0.3482, 0.0581], ["Se", 0.7151, 0.0147, 0.9885], ["Se", 0.7138, 0.0142, 0.1281], ["O", 0.6682, 0.3402, 0.666], ["O", 0.1403, 0.884, 0.6149], ["O", 0.5539, 0.0876, 0.6809], ["O", 0.1808, 0.7025, 0.5565], ["O", 0.079, 0.7989, 0.465], ["O", 0.5962, 0.9461, 0.3498], ["O", 0.6046, 0.1856, 0.3896], ["Hf", 0.7607, 0.8861, 0.5239], ["O", 0.8112, 0.5409, 0.3664], ["Hf", 0.3741, 0.6044, 0.6817], ["Hf", 0.5498, 0.2007, 0.6075], ["O", 0.3751, 0.1976, 0.6352], ["Hf", 0.3795, 0.8055, 0.5376], ["Al", 0.8379, 0.9466, 0.3837], ["Hf", 0.4598, 0.5713, 0.5479], ["O", 0.3554, 0.0458, 0.8326], ["O", 0.0085, 0.1338, 0.8291], ["Hf", 0.535, 0.8528, 0.4229], ["Hf", 0.8885, 0.0254, 0.7566], ["O", 0.1573, 0.0436, 0.518], ["O", 0.3147, 0.477, 0.6106], ["O", 0.5447, 0.4649, 0.3545], ["Hf", 0.3072, 0.2241, 0.5601], ["Hf", 0.2631, 0.2447, 0.6903], ["O", 0.6991, 0.9933, 0.7186], ["O", 0.2605, 0.3646, 0.8225], ["Hf", 0.1502, 0.0688, 0.4379], ["O", 0.0576, 0.7235, 0.3638], ["O", 0.2449, 0.4134, 0.7154], ["Hf", 0.1732, 0.9642, 0.7989], ["O", 0.7611, 0.7705, 0.3658], ["Hf", 0.4602, 0.0406, 0.7714], ["Hf", 0.696, 0.5219, 0.5316], ["O", 0.8178, 0.5747, 0.7915], ["O", 0.9906, 0.944, 0.3927], ["Al", 0.1933, 0.8109, 0.4112], ["O", 0.4479, 0.728, 0.5994], ["O", 0.8647, 0.3401, 0.3589], ["Al", 0.4096, 0.4562, 0.7865], ["O", 0.9648, 0.4404, 0.6032], ["O", 0.2792, 0.9875, 0.4103], ["O", 0.8177, 0.2764, 0.47], ["O", 0.3427, 0.2156, 0.4271], ["O", 0.0875, 0.2084, 0.4424], ["O", 0.4584, 0.9511, 0.4738], ["O", 0.9176, 0.9025, 0.581], ["O", 0.2491, 0.1258, 0.7483], ["Hf", 0.706, 0.1373, 0.3329], ["O", 0.0271, 0.6672, 0.6879], ["O", 0.0399, 0.9205, 0.8739], ["O", 0.4903, 0.6803, 0.3871], ["O", 0.9849, 0.9172, 0.7699], ["O", 0.099, 0.4519, 0.4196], ["O", 0.6645, 0.6785, 0.5701], ["Hf", 0.5711, 0.9286, 0.6433], ["O", 0.5101, 0.4136, 0.57], ["O", 0.3064, 0.7478, 0.407], ["Hf", 0.0008, 0.5909, 0.7661], ["O", 0.6199, 0.24, 0.7695], ["O", 0.861, 0.4246, 0.722], ["O", 0.061, 0.3619, 0.5252], ["Al", 0.1974, 0.407, 0.4737], ["O", 0.8549, 0.7936, 0.4861], ["O", 0.8686, 0.1106, 0.359], ["O", 0.8787, 0.0975, 0.5412], ["Hf", 0.9527, 0.2622, 0.4208], ["O", 0.746, 0.8437, 0.7991], ["O", 0.3184, 0.3713, 0.5073], ["Hf", 0.8559, 0.5111, 0.6434], ["O", 0.2981, 0.4366, 0.4082], ["O", 0.3947, 0.5884, 0.2953], ["Hf", 0.8777, 0.7649, 0.8247], ["O", 0.0602, 0.7553, 0.8131], ["Hf", 0.1599, 0.5216, 0.5807], ["O", 0.8807, 0.2099, 0.7688], ["Hf", 0.9465, 0.0797, 0.624], ["O", 0.6705, 0.6578, 0.2501], ["O", 0.4576, 0.3924, 0.7249], ["O", 0.4349, 0.6188, 0.7696], ["O", 0.3963, 0.9185, 0.6047], ["O", 0.7191, 0.9143, 0.6062], ["O", 0.7252, 0.3663, 0.5657], ["O", 0.5479, 0.7885, 0.5045], ["O", 0.6888, 0.1723, 0.2568], ["O", 0.7373, 0.6726, 0.8837], ["O", 0.8809, 0.9311, 0.6821], ["O", 0.9011, 0.5511, 0.2485], ["Hf", 0.8978, 0.7217, 0.4145], ["O", 0.4274, 0.8092, 0.7029], ["Hf", 0.7569, 0.2168, 0.7137], ["Hf", 0.6504, 0.4288, 0.7455], ["O", 0.7458, 0.5909, 0.6851], ["O", 0.7441, 0.9479, 0.4424], ["Hf", 0.2761, 0.5771, 0.367], ["O", 0.2683, 0.9068, 0.7355], ["O", 0.2113, 0.6166, 0.6588], ["O", 0.1383, 0.5452, 0.3105], ["O", 0.0524, 0.1726, 0.712], ["O", 0.6473, 0.1053, 0.5781], ["O", 0.1495, 0.1864, 0.612], ["O", 0.8606, 0.1986, 0.6429], ["O", 0.5238, 0.9322, 0.8083], ["Hf", 0.7583, 0.7546, 0.6448], ["Hf", 0.2275, 0.8088, 0.6619], ["Hf", 0.4548, 0.1244, 0.4506], ["O", 0.5762, 0.5669, 0.4785], ["O", 0.5606, 0.4714, 0.816], ["Hf", 0.0313, 0.8293, 0.5476], ["Hf", 0.5906, 0.6369, 0.3232], ["O", 0.4307, 0.1504, 0.5329], ["O", 0.8731, 0.6465, 0.5824], ["Hf", 0.1031, 0.3301, 0.7785], ["Hf", 0.9685, 0.5422, 0.3211], ["Hf", 0.4571, 0.4185, 0.4275], ["O", 0.5926, 0.7254, 0.6847], ["Hf", 0.8442, 0.2575, 0.5579], ["O", 0.5856, 0.3443, 0.4618], ["O", 0.298, 0.5831, 0.51], ["Hf", 0.5714, 0.8162, 0.7662], ["O", 0.8345, 0.553, 0.4695], ["Hf", 0.7531, 0.386, 0.4208], ["O", 0.0893, 0.4931, 0.7915], ["H", 0.9457, 0.5721, 0.2128], ["H", 0.3565, 0.5642, 0.2586], ["H", 0.7365, 0.6486, 0.2288], ["H", 0.6905, 0.2251, 0.2254], ["H", 0.9536, 0.1469, 0.8563], ["H", 0.689, 0.7071, 0.9044], ["H", 0.6164, 0.5309, 0.8464], ["H", 0.0298, 0.9995, 0.8788]]}, "definitions": "The barrier for holes is the channel's valence edge less the insulator's, and that for electrons is the insulator's conduction edge less the channel's. By our own rule, the glass's valence edge passes over one filled level for every 20 anions, which in oxides usually puts it 0.2 to 0.7 eV under the highest, and with nitrogen can put it further. Its conduction edge passes over up to as many empty levels that are spread over fewer than ten atoms.", "run_times": ["r²SCAN and HSE06 on the channel in our DFT code, 2 runs (3 to 12 atoms): 24 to 45 s each on 16 vCPUs (AMD EPYC, Intel Xeon).", "melt, quench and vibrations of the glass with PET-MAD, 6 runs (103 atoms): 2,058 to 2,235 s each on 4 vCPUs (AMD EPYC).", "r²SCAN relaxation of the glass in our DFT code, 6 runs (103 atoms): 117 to 565 s each on 16 vCPUs (AMD EPYC, Intel Xeon).", "levels of the glass in our DFT code, once with HSE06 and twice with dielectric-dependent PBE0, 6 runs (103 atoms): 446 to 1,844 s each on 16 vCPUs (AMD EPYC, Intel Xeon).", "melt and quench of the film with PET-MAD, 16 runs (130 atoms): 1,021 to 3,167 s each on 4 vCPUs (AMD EPYC, Intel Xeon).", "relaxation of the sheet on the film with PET-MAD and D3, 16 runs (166 atoms): 396 to 770 s each on 4 vCPUs (AMD EPYC, Intel Xeon).", "r²SCAN+rVV10 relaxation of the stack in our DFT code, 16 runs (166 atoms): 118 to 363 s each on 16 vCPUs (AMD EPYC, Intel Xeon)."]}